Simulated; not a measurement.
{"material": "amorphous SiO₂/largely crystalline HfO₂ with an oxide layer of 50% Mg and 50% U", "family": "dipole layers between amorphous silica and largely crystalline hafnia", "design": {"dopant": "U", "codopant": "Mg", "share": 50}, "added_cations_1e14_per_cm2": {"Mg": 3.63, "U": 3.63}, "method": "Learned potentials made this structure. NEP89 quenched the two films, and PET-MAD relaxed them, and then, with every mass set to 25 u, melted the middle of the stack at 5000 K, held it at 3200 K for 4.5 ps, cooled it to 1400 K in 9 ps and then to 100 K, and relaxed it. r²SCAN at 500 eV (PAW, Γ point, dipole correction) then relaxed it for up to 12 steps, towards 0.12 eV/Å. Atoms tagged 0 stayed where the potentials put them, and those tagged 2 moved as one body. The undoped stacks' and crystalline oxides' values were calculated beforehand in the DFT code, with the same PAW files. A threshold shift is the vacuum step of a blank, which is the same stack with a layer of HfO₂, less this stack's.", "check_against_measurements": "This method missed its check: for six elements, differences between mean shifts were 0.32 V off, where 0.25 was allowed and predicting no change gives 0.44. That supports a large change's direction, and not its size. The other quantities are unchecked. No measured shift was compared for U.", "limits": "There is no silicon channel, gate metal or fixed charge, and the layer was put at the interface by hand. The potentials have no explicit long-range electrostatics. PET-MAD's energies favour large dipoles more than r²SCAN's do, so it probably exaggerates differences between layers. The slab's free faces can set its gap. The melt's height is fixed by an assumed volume for each oxide, which the added thickness mostly repeats.", "note": "This is one small glass. Its step scatters from glass to glass by 0.6 to 1.2 V, depending on the layer, so only the mean of many is a prediction. A state's shares are as the DFT code divides it among the atoms, and another division would give other shares.", "zero_of_the_shifts": "The blank only adds HfO₂ to HfO₂, which should shift nothing, yet its vacuum step lies 0.26 ± 0.05 V from that of the stack with no layer, for an unknown cause. So the zero of these shifts is unsure by about that much, and those from the blank were mostly more negative than the measured ones.", "threshold_shift_of_all_cells_V": {"mean": -0.366, "standard_error": 0.068, "cells": 126, "mean_from_the_stack_with_no_layer": -0.092}, "r2SCAN": {"vacuum_step_hafnia_less_silica_eV": -2.17, "slab_gap_eV": 1.612, "highest_filled_state_shares": {"O": 0.96, "Si": 0.03, "Hf": 0.01, "U": 0.0, "Mg": 0.0}, "lowest_empty_state_shares": {"O": 0.1, "Si": 0.0, "Hf": 0.0, "U": 0.9, "Mg": 0.0}, "threshold_shift_V": 0.819, "largest_force_left_eV_per_angstrom": 0.117, "dopants": {"Mg": {"effective_coordination_number": 4.53, "oxygen_bond_angstrom": 2.012, "share_of_its_oxygens_on_Si": 0.53, "share_of_its_oxygens_on_Hf": 0.47}, "U": {"effective_coordination_number": 4.76, "oxygen_bond_angstrom": 2.02, "share_of_its_oxygens_on_Si": 0.32, "share_of_its_oxygens_on_Hf": 0.37}}, "Si_O_Si_bridges": 41, "oxygens_on_one_Si": 14, "O_O_bonds": 0}, "structure_from_the_learned_potentials": {"cell_angstrom": [10.5, 10.5, 29.0], "elements": "O O O O Si O O Si O Si O Si O O O O O Si Si O O Si Si Si O Si O O O Si O O O Si Si O O O Si O Si O O Si O Si O O Si O O O O O Si O O O O O O Si O Si Si O O O Si O O Si O O Hf O O O O O Hf O Hf Hf O O O Hf Hf O Hf Hf O O Hf Hf O O O O O O O O O Hf O O Hf Hf O O O O O O O Hf O O O Hf Hf Hf O Hf Hf O O O Hf O O O Hf O O O Hf O Hf O Hf O U O O O U Mg U O O Mg O O O O O O O O O U Mg O O Mg", "tags": "111010101100111010101010011111110101000001110000000000011001110011110001112212122212112122222111111122121221212212112121112111222212211221112122111111111111111111111111", "positions_angstrom": [[8.853, 8.53, 12.164], [7.642, 8.086, 9.824], [9.62, 4.084, 10.653], [5.884, 2.443, 5.526], [3.241, 6.008, 10.208], [0.564, 1.267, 5.44], [4.59, 2.181, 11.811], [8.22, 1.629, 8.326], [9.117, 6.12, 9.235], [5.709, 8.888, 13.495], [4.979, 0.571, 7.291], [3.121, 4.092, 7.708], [4.193, 8.478, 13.815], [1.022, 9.36, 10.052], [10.442, 6.313, 11.71], [8.508, 2.124, 5.286], [8.817, 0.312, 17.772], [9.2, 8.319, 5.903], [1.83, 8.392, 9.006], [8.0, 7.351, 5.297], [5.342, 0.482, 10.012], [5.835, 0.018, 8.544], [7.656, 7.765, 11.434], [1.862, 1.843, 8.803], [3.276, 1.653, 5.657], [4.536, 8.033, 8.899], [8.566, 1.891, 9.888], [3.355, 4.796, 9.151], [3.251, 5.485, 11.743], [1.673, 9.602, 11.576], [10.176, 2.165, 12.24], [7.914, 8.012, 16.798], [7.012, 6.582, 7.574], [9.303, 5.643, 10.785], [3.934, 6.487, 6.195], [3.316, 9.07, 9.115], [9.583, 1.3, 7.522], [5.411, 6.386, 5.501], [4.66, 1.943, 6.475], [0.157, 7.94, 5.254], [6.974, 6.236, 5.972], [2.512, 1.056, 16.918], [3.198, 1.847, 9.661], [9.88, 2.496, 10.703], [1.915, 0.639, 7.711], [9.534, 1.0, 5.919], [1.792, 3.168, 7.84], [2.84, 7.321, 5.336], [8.152, 7.243, 8.534], [7.395, 0.229, 8.137], [2.162, 9.77, 5.45], [4.149, 7.168, 7.637], [7.429, 4.682, 5.654], [3.195, 5.057, 6.42], [1.643, 8.293, 5.833], [6.242, 8.214, 12.119], [4.579, 6.979, 10.123], [9.048, 9.944, 5.652], [7.467, 2.858, 7.568], [7.891, 6.124, 11.524], [2.604, 8.932, 18.012], [4.028, 1.073, 10.788], [4.41, 3.12, 7.564], [1.981, 0.748, 6.066], [6.549, 1.182, 14.409], [0.634, 1.942, 9.825], [5.778, 8.915, 8.487], [2.013, 8.126, 12.133], [7.337, 3.072, 5.96], [9.196, 7.953, 7.506], [1.437, 8.235, 7.43], [7.93, 7.418, 15.285], [2.999, 0.059, 11.546], [0.538, 0.657, 19.288], [2.219, 0.535, 23.318], [0.467, 6.934, 23.743], [3.965, 3.28, 20.042], [2.222, 9.782, 21.734], [2.306, 3.211, 18.112], [5.72, 9.789, 21.731], [9.218, 0.536, 23.316], [5.72, 7.262, 21.932], [9.32, 10.099, 19.641], [5.719, 0.539, 23.315], [5.742, 6.074, 18.094], [9.489, 2.908, 18.065], [5.719, 2.012, 21.925], [2.226, 5.739, 15.852], [7.47, 8.376, 22.214], [7.47, 4.493, 23.688], [5.719, 5.788, 23.32], [0.471, 3.121, 22.216], [3.97, 4.492, 23.691], [3.794, 0.589, 19.664], [0.07, 7.772, 13.04], [0.754, 2.317, 16.884], [4.596, 9.985, 16.023], [3.996, 8.559, 20.121], [0.52, 9.945, 12.688], [2.404, 3.067, 13.331], [0.469, 4.491, 23.688], [9.22, 7.257, 21.922], [2.266, 5.931, 18.0], [7.472, 6.936, 23.742], [7.375, 5.712, 20.067], [7.47, 3.126, 22.214], [2.219, 7.254, 21.928], [0.375, 8.713, 20.089], [3.968, 8.374, 22.218], [9.127, 4.481, 19.527], [7.47, 9.743, 23.69], [0.468, 9.741, 23.685], [0.1, 1.669, 15.145], [2.219, 2.004, 21.927], [7.042, 0.658, 15.852], [3.987, 5.825, 19.875], [3.967, 6.934, 23.746], [5.699, 4.638, 19.576], [9.22, 2.007, 21.927], [7.473, 3.251, 19.875], [0.493, 3.93, 20.1], [2.34, 4.595, 19.555], [3.969, 3.125, 22.216], [7.47, 7.086, 18.581], [7.894, 1.816, 13.71], [2.038, 9.893, 19.632], [2.219, 5.785, 23.32], [5.719, 4.54, 21.733], [3.969, 1.684, 23.742], [3.971, 9.743, 23.692], [3.962, 7.27, 18.38], [7.468, 1.686, 23.74], [9.217, 9.785, 21.732], [5.7, 8.583, 18.191], [5.641, 9.971, 19.634], [9.22, 4.534, 21.73], [0.469, 1.682, 23.746], [5.884, 0.02, 13.49], [3.937, 2.001, 18.263], [9.161, 6.002, 18.318], [9.219, 5.787, 23.314], [1.145, 4.004, 15.844], [0.47, 8.371, 22.214], [2.222, 4.533, 21.735], [7.519, 1.868, 17.898], [5.69, 0.738, 18.008], [7.691, 3.239, 16.254], [9.315, 4.342, 13.908], [2.875, 9.453, 15.835], [3.146, 6.94, 13.157], [7.536, 3.97, 14.369], [9.349, 7.572, 14.619], [5.602, 3.216, 18.033], [0.493, 3.238, 13.912], [5.618, 2.546, 14.531], [6.725, 8.424, 14.713], [7.335, 5.901, 15.165], [3.685, 5.166, 14.582], [1.47, 6.717, 14.339], [1.139, 9.195, 15.535], [7.668, 8.591, 19.965], [5.889, 4.534, 12.908], [1.98, 6.89, 9.637], [4.13, 3.751, 13.102], [6.463, 9.434, 16.539], [7.464, 0.639, 19.794], [3.528, 7.352, 16.313], [9.774, 0.782, 13.514]]}, "structure_after_r2SCAN": {"cell_angstrom": [10.5, 10.5, 29.0], "elements": "O O O O Si O O Si O Si O Si O O O O O Si Si O O Si Si Si O Si O O O Si O O O Si Si O O O Si O Si O O Si O Si O O Si O O O O O Si O O O O O O Si O Si Si O O O Si O O Si O O Hf O O O O O Hf O Hf Hf O O O Hf Hf O Hf Hf O O Hf Hf O O O O O O O O O Hf O O Hf Hf O O O O O O O Hf O O O Hf Hf Hf O Hf Hf O O O Hf O O O Hf O O O Hf O Hf O Hf O U O O O U Mg U O O Mg O O O O O O O O O U Mg O O Mg", "tags": "111010101100111010101010011111110101000001110000000000011001110011110001112212122212112122222111111122121221212212112121112111222212211221112122111111111111111111111111", "positions_angstrom": [[8.743, 8.562, 12.247], [7.702, 8.106, 9.824], [9.653, 4.087, 10.691], [5.884, 2.443, 5.526], [3.214, 5.987, 10.18], [0.564, 1.267, 5.44], [4.589, 2.107, 11.798], [8.22, 1.629, 8.326], [9.081, 6.068, 9.195], [5.623, 8.758, 13.367], [4.979, 0.571, 7.291], [3.121, 4.092, 7.708], [4.13, 8.306, 13.706], [0.986, 9.338, 10.02], [10.413, 6.392, 11.617], [8.508, 2.124, 5.286], [8.674, 0.133, 17.549], [9.2, 8.319, 5.903], [1.821, 8.376, 8.993], [8.0, 7.351, 5.297], [5.333, 0.448, 10.021], [5.835, 0.018, 8.544], [7.636, 7.754, 11.414], [1.862, 1.843, 8.803], [3.276, 1.653, 5.657], [4.531, 8.023, 8.905], [8.546, 1.91, 9.885], [3.357, 4.775, 9.148], [3.188, 5.402, 11.703], [1.625, 9.575, 11.533], [10.088, 2.085, 12.204], [7.807, 7.877, 16.66], [7.012, 6.582, 7.574], [9.29, 5.639, 10.744], [3.934, 6.487, 6.195], [3.305, 9.052, 9.134], [9.583, 1.3, 7.522], [5.411, 6.386, 5.501], [4.66, 1.943, 6.475], [0.157, 7.94, 5.254], [6.974, 6.236, 5.972], [2.376, 0.845, 16.701], [3.195, 1.841, 9.665], [9.866, 2.49, 10.677], [1.915, 0.639, 7.711], [9.534, 1.0, 5.919], [1.792, 3.168, 7.84], [2.84, 7.321, 5.336], [8.152, 7.243, 8.534], [7.395, 0.229, 8.137], [2.162, 9.77, 5.45], [4.149, 7.168, 7.637], [7.429, 4.682, 5.654], [3.195, 5.057, 6.42], [1.643, 8.293, 5.833], [6.162, 8.144, 11.984], [4.546, 6.956, 10.124], [9.048, 9.944, 5.652], [7.467, 2.858, 7.568], [7.884, 6.114, 11.506], [2.449, 8.732, 17.77], [4.002, 1.01, 10.758], [4.41, 3.12, 7.564], [1.981, 0.748, 6.066], [6.409, 1.068, 14.26], [0.637, 1.948, 9.83], [5.776, 8.911, 8.516], [1.966, 8.116, 12.133], [7.337, 3.072, 5.96], [9.196, 7.953, 7.506], [1.437, 8.235, 7.43], [7.844, 7.26, 15.156], [2.96, 0.025, 11.53], [0.393, 0.451, 19.003], [2.066, 0.32, 23.081], [0.314, 6.718, 23.505], [3.827, 3.068, 19.805], [2.07, 9.566, 21.497], [2.175, 3.008, 17.893], [5.567, 9.574, 21.493], [9.065, 0.321, 23.079], [5.567, 7.046, 21.694], [9.172, 9.866, 19.4], [5.566, 0.323, 23.078], [5.58, 5.851, 17.861], [9.294, 2.698, 17.864], [5.566, 1.796, 21.688], [2.028, 5.528, 15.714], [7.318, 8.16, 21.977], [7.317, 4.278, 23.45], [5.566, 5.573, 23.082], [0.318, 2.906, 21.979], [3.818, 4.277, 23.454], [3.634, 0.384, 19.434], [0.01, 7.766, 13.012], [0.597, 2.076, 16.734], [4.454, 9.771, 15.895], [3.823, 8.356, 19.884], [0.449, 9.917, 12.608], [2.32, 2.872, 13.206], [0.317, 4.276, 23.45], [9.067, 7.042, 21.684], [2.08, 5.753, 17.826], [7.32, 6.72, 23.504], [7.215, 5.49, 19.848], [7.317, 2.91, 21.976], [2.067, 7.039, 21.691], [0.229, 8.511, 19.848], [3.815, 8.158, 21.981], [8.971, 4.278, 19.303], [7.317, 9.528, 23.452], [0.315, 9.525, 23.448], [-0.076, 1.46, 15.023], [2.067, 1.789, 21.69], [6.908, 0.513, 15.692], [3.837, 5.616, 19.655], [3.814, 6.719, 23.509], [5.536, 4.427, 19.342], [9.068, 1.792, 21.69], [7.312, 3.029, 19.634], [0.338, 3.712, 19.854], [2.185, 4.385, 19.337], [3.816, 2.909, 21.979], [7.303, 6.858, 18.364], [7.742, 1.706, 13.551], [1.889, 9.689, 19.395], [2.066, 5.569, 23.083], [5.566, 4.324, 21.495], [3.816, 1.469, 23.505], [3.818, 9.527, 23.454], [3.812, 7.06, 18.167], [7.316, 1.47, 23.503], [9.064, 9.569, 21.494], [5.548, 8.365, 17.989], [5.474, 9.757, 19.416], [9.068, 4.319, 21.493], [0.316, 1.467, 23.508], [5.734, -0.108, 13.38], [3.795, 1.787, 18.033], [8.997, 5.78, 18.084], [9.066, 5.572, 23.076], [0.987, 3.781, 15.69], [0.318, 8.155, 21.976], [2.069, 4.318, 21.498], [7.364, 1.681, 17.714], [5.55, 0.526, 17.808], [7.518, 3.103, 16.056], [9.22, 4.208, 13.837], [2.744, 9.251, 15.62], [3.033, 6.824, 13.076], [7.423, 3.866, 14.208], [9.284, 7.339, 14.541], [5.465, 2.998, 17.8], [0.395, 3.045, 13.816], [5.46, 2.413, 14.42], [6.658, 8.278, 14.562], [7.225, 5.752, 15.068], [3.56, 4.914, 14.566], [1.361, 6.515, 14.192], [1.007, 8.982, 15.264], [7.526, 8.373, 19.736], [5.804, 4.476, 12.885], [1.955, 6.872, 9.626], [4.018, 3.635, 13.021], [6.337, 9.271, 16.371], [7.32, 0.428, 19.576], [3.369, 7.156, 16.113], [9.588, 0.646, 13.365]]}, "run_times": ["melt and quench of 2 cells with the learned potential PET-MAD, 64 runs (168 atoms): 2,465 to 4,937 s each on 4 vCPUs (AMD EPYC, Intel Xeon).", "r²SCAN relaxation, 128 runs (168 atoms): 427 to 2,432 s each on 16 vCPUs (AMD EPYC, Intel Xeon).", "HSE06 single point, 4 runs (168 atoms): 837 to 1,033 s each on 16 vCPUs (AMD EPYC)."]}